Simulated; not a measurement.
{"formula": "Ti15NbO32", "space_group": "P-4m2", "property": "electric field gradients and quadrupole couplings", "method": {"name": "r²SCAN+U (U = 1.4 eV on Ti)", "program": "dft", "known_error": "In our tests on 74 crystals, none a known magnet or with a U, 83 quadrupole couplings lay typically 10% from the measured ones, but small ones can be far off, and in four salts with nearly degenerate d orbitals Fe's Mössbauer splittings were mostly 1.6 to 3 times too large."}, "notes": ["The gradients are for atoms at rest. Vzz is the tensor's principal value of largest size. A coupling is the size of eQVzz/h, for the isotope's tabulated quadrupole moment Q (Stone, IAEA, INDC(NDS)-0833, 2021). A site's number counts its element's sites in the structure's order."], "caution": "Some of these results are doubtful; see the notes after them.", "values": {"sites": {"Ti1": {"Vzz_1e21_V_per_m2": 1.32, "asymmetry": 0.0, "isotope": "49Ti", "quadrupole_coupling_size_MHz": 7.9, "highest_NQR_line_MHz": 1.69}, "Ti2": {"Vzz_1e21_V_per_m2": 1.68, "asymmetry": 0.93, "isotope": "49Ti", "quadrupole_coupling_size_MHz": 10.1, "highest_NQR_line_MHz": 1.95}, "Ti3": {"Vzz_1e21_V_per_m2": 1.3, "asymmetry": 0.2, "isotope": "49Ti", "quadrupole_coupling_size_MHz": 7.75, "highest_NQR_line_MHz": 1.66}, "Ti4": {"Vzz_1e21_V_per_m2": 1.4, "asymmetry": 0.1, "isotope": "49Ti", "quadrupole_coupling_size_MHz": 8.38, "highest_NQR_line_MHz": 1.79}, "Ti5": {"Vzz_1e21_V_per_m2": 1.82, "asymmetry": 0.81, "isotope": "49Ti", "quadrupole_coupling_size_MHz": 10.9, "highest_NQR_line_MHz": 2.16}, "Nb": {"Vzz_1e21_V_per_m2": 3.41, "asymmetry": 0.0, "Vzz_axis": "along c (towards a neighbouring O)", "isotope": "93Nb", "quadrupole_coupling_size_MHz": 26.4, "highest_NQR_line_MHz": 4.39}, "O1": {"Vzz_1e21_V_per_m2": 2.13, "asymmetry": 0.78, "isotope": "17O", "quadrupole_coupling_size_MHz": 1.32, "highest_NQR_line_MHz": 0.362}, "O2": {"Vzz_1e21_V_per_m2": 2.17, "asymmetry": 0.06, "isotope": "17O", "quadrupole_coupling_size_MHz": 1.34, "highest_NQR_line_MHz": 0.403}, "O3": {"Vzz_1e21_V_per_m2": 1.94, "asymmetry": 0.79, "isotope": "17O", "quadrupole_coupling_size_MHz": 1.2, "highest_NQR_line_MHz": 0.328}, "O4": {"Vzz_1e21_V_per_m2": 2.34, "asymmetry": 0.85, "isotope": "17O", "quadrupole_coupling_size_MHz": 1.45, "highest_NQR_line_MHz": 0.393}, "O5": {"Vzz_1e21_V_per_m2": 2.01, "asymmetry": 0.87, "isotope": "17O", "quadrupole_coupling_size_MHz": 1.24, "highest_NQR_line_MHz": 0.335}, "O6": {"Vzz_1e21_V_per_m2": 1.9, "asymmetry": 0.81, "isotope": "17O", "quadrupole_coupling_size_MHz": 1.17, "highest_NQR_line_MHz": 0.321}, "O7": {"Vzz_1e21_V_per_m2": 2.32, "asymmetry": 0.58, "isotope": "17O", "quadrupole_coupling_size_MHz": 1.44, "highest_NQR_line_MHz": 0.407}, "O8": {"Vzz_1e21_V_per_m2": 2.01, "asymmetry": 0.74, "isotope": "17O", "quadrupole_coupling_size_MHz": 1.25, "highest_NQR_line_MHz": 0.344}, "O9": {"Vzz_1e21_V_per_m2": 1.97, "asymmetry": 0.86, "isotope": "17O", "quadrupole_coupling_size_MHz": 1.22, "highest_NQR_line_MHz": 0.331}}}, "structure": {"cell": {"a": 7.601, "c": 9.61}, "sites": [["Ti", "1a", 0, 0, 0], ["Ti", "2g", 0, 0.5, 0.001], ["Ti", "4i", 0.2478, 0.2478, 0.5], ["Ti", "4j", 0.2494, 0, 0.7508], ["Ti", "4k", 0.2459, 0.5, 0.7429], ["Nb", "1b", 0.5, 0.5, 0], ["O", "2e", 0, 0, 0.207], ["O", "2f", 0.5, 0.5, 0.2097], ["O", "2g", 0, 0.5, 0.2062], ["O", "2g", 0, 0.5, 0.791], ["O", "4j", 0.2495, 0, 0.5426], ["O", "4j", 0.2504, 0, 0.9575], ["O", "4k", 0.249, 0.5, 0.9556], ["O", "4k", 0.2488, 0.5, 0.5418], ["O", "8l", 0.2496, 0.2499, 0.2933]], "relaxed_in": "r²SCAN+U (U = 1.4 eV on Ti)", "starting_structure": "a calculated one from the Materials Project"}, "ground_state": {"method": "r²SCAN+U", "program": "dft", "energy_above_hull_meV_per_atom": 0, "magnetic_order": "none"}, "notes_on_the_results": {"notes": ["By Löwdin's projections, Nb's d orbitals hold 3.01 electrons, and dxy + dx²−y² − (dxz + dyz)/2 − dz² is +0.11, with z along the axis of Vzz. These counts move charge from anions to cations, so they compare only between sites with like neighbours, and to about 0.03 electron. A positive imbalance makes Vzz more positive, but uneven p orbitals, which aren't counted, often outweigh it.", "At Ti1, Ti2, Ti3, Ti4, Ti5, O1, O2, O3, O4, O5, O6, O7, O8 and O9, a coarser mesh of k-points may change the gradient by up to a quarter, or by 0.04 × 10²¹ V/m² where it is small.", "Where the asymmetry is near 1, Vzz's sign and axis say little.", "The remaining notes are on the crystal's structure and ground state.", "The ground state's Fermi level lies about 0.4 eV above a gap of about 2.7 eV, with 1 electron between them for every 48 atoms. A functional without exact exchange, or a high symmetry, can spread out a carrier that the real crystal traps.", "The crystal comes out as a metal with its U, which suits insulators: a U favours moments, and an order of charges or orbitals that would open a gap can be missed."]}, "run_times": {"this_property": ["r²SCAN+U single point with electric field gradients, 2 runs (48 atoms): 52 s (96 k-points) and 61 s (192 k-points) on 16 vCPUs (AMD EPYC).", "r²SCAN+U single point (48 atoms, 245 k-points): 82 s on 16 vCPUs (AMD EPYC).", "Together these used 52 vCPU-minutes."]}}